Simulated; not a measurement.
{"formula": "FeGeMoO6", "space_group": "P4_2nm", "property": "orbital make-up of the electronic states", "method": {"name": "r²SCAN+U (U = 2.5 eV on Fe and 2.7 eV on Mo), with Löwdin's projections of the states", "program": "our DFT code", "known_error": "In our tests on eleven compounds of Cr to Ni, VASP's U, which acts on other orbitals than our DFT code's, gave the d states 1 to 9 points more of the valence edge, in one made the lowest empty state another band's, and moved the d states' centre up by up to 0.4 eV and the anion's p down by up to 0.6 in the five where those were compared, while another choice of orbitals often changes a share by 10 to 60% of itself."}, "notes": ["Our DFT code projects the states on free atoms' orbitals, made orthogonal by Löwdin's method, and our own script averages over energy, so counts and shares are approximate.", "A shell's centre is the mean energy of the middle 80% of its filled states, over all its element's atoms, and its marks are the means around their 10% and 90% points. Its count includes its share of the bonds, so a formally empty shell has one too.", "What a shell has below the lowest energy that is counted, as in the 2s bands of N, O and F, is left out, so its count can be short.", "Energies are from the valence-band top, and states are counted down to −12 eV, or −17 for Ge 4s. A shell may have gaps between its marks, so its centre is a mean and needn't be a level. Weight in a distant band can pull a mark far out, and the centre too.", "The U lowers the filled states of the shell that it acts on and raises the empty ones, so these figures depend on its size.", "The shares of the highest filled and the lowest empty state are means over any states that are degenerate with them. Those within 0.3 eV can differ, since a flatter band nearby can outweigh that state.", "The rest of the states lies in shells that aren't named, such as most elements' outer s, or in no orbital, as between the atoms. Most metals' empty p shells aren't projected on, so their neighbours' counts and shares take in part of that weight.", "The remaining notes are on the crystal's structure and ground state.", "The gap in r²SCAN+U may be too narrow, but a U on Mo or W can also open a gap in a crystal that is really a metal.", "r²SCAN+U can choose the wrong magnetic order, or give one to a crystal that really has none."], "caution": "The crystal's structure or ground state is in some doubt; see the notes after the results.", "values": {"filled_shells": {"Fe 3d": {"electrons_per_atom": 5.6, "centre_eV": -5.9, "lower_mark_eV": -7.3, "upper_mark_eV": -2.0}, "Ge 4s": {"electrons_per_atom": 0.6, "centre_eV": -8.09, "lower_mark_eV": -8.8, "upper_mark_eV": -4.2}, "Ge 4p": {"electrons_per_atom": 0.9, "centre_eV": -5.31, "lower_mark_eV": -7.1, "upper_mark_eV": -2.7}, "Mo 4d": {"electrons_per_atom": 3.5, "centre_eV": -3.9, "lower_mark_eV": -6.8, "upper_mark_eV": -0.3}, "O 2p": {"electrons_per_atom": 5.0, "centre_eV": -3.18, "lower_mark_eV": -6.5, "upper_mark_eV": -1.0}}, "shares_within_0.3_eV_of_the_valence_band_top_percent": {"O 2p": 44, "Mo 4d": 44, "Fe 3d": 6, "Ge 4s": 1, "Ge 4p": 1, "the rest": 3}, "shares_within_0.3_eV_of_the_conduction_band_bottom_percent": {"Mo 4d": 48, "Fe 3d": 26, "O 2p": 21, "Ge 4p": 1, "Ge 4s": 1, "the rest": 3}, "shares_of_the_highest_filled_state_percent": {"O 2p": 45, "Mo 4d": 44, "Fe 3d": 6, "Ge 4p": 1, "Ge 4s": 1, "the rest": 3}, "shares_of_the_lowest_empty_state_percent": {"Mo 4d": 47, "Fe 3d": 28, "O 2p": 20, "Ge 4s": 1, "Ge 4p": 1, "the rest": 3}}, "structure": {"cell": {"a": 4.528, "c": 9.044}, "sites": [["Fe", "2a", 0, 0, 0], ["Ge", "2a", 0, 0, 0.3373], ["Mo", "2a", 0, 0, 0.6698], ["O", "4c", 0.1897, 0.1897, 0.4991], ["O", "4c", 0.1987, 0.1987, 0.1801], ["O", "4c", 0.2066, 0.2066, 0.836]], "relaxed_in": "r²SCAN+U (U = 2.5 eV on Fe and 2.7 eV on Mo)", "starting_structure": "a calculated one from the Alexandria database"}, "ground_state": {"method": "r²SCAN+U", "program": "our DFT code", "energy_above_hull_meV_per_atom": 13, "magnetic_order": "antiferromagnetic"}, "notes_on_the_results": {"notes": ["The remaining notes are on the crystal's structure and ground state.", "The electrons with a U may settle in several states, and this is the lowest that a search found in this cell."]}, "run_times": {"this_property": ["Our DFT code, r²SCAN+U single point with density of states (36 atoms, 4×4×4 k-mesh, 9×9×9 k-mesh for the density of states, spin-polarised): 2.1 min on 16 vCPUs (AMD EPYC)."]}}